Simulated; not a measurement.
{"property": "binding of a point defect to a dislocation", "host": "Si", "host_structure": "diamond-cubic", "dislocation": "90° Shockley partial", "burgers_vector": "1/6⟨112⟩, 2.22 Å long", "line": "⟨110⟩", "glide_plane": "{111}", "form": "glide set, with the single-period reconstruction, which in r²SCAN lies 0.06 eV/Å above the lowest form found", "defect": "S in place of Si", "series": ["Substitutes for Si, and its vacancy, at the 90° Shockley partial (single period) in Si, by defect", "S in place of Si at the dislocations of Si, by dislocation", "Substitutional S at the 90° Shockley partial (single period) in diamond-cubic elements, by host"], "definition": "The defect's energy in the perfect crystal less that at its best place found at the core, each over the same cell without it, so that a positive value means attraction. The defect is defined by the atoms added and removed, and may take any shape. The main value has the Fermi level at the middle of each method's own gap, and on each side the charge that HSE06 makes stable there, among those found. The cores' own bands keep their filling.", "cell": "A periodic cell of 576 atoms, 15.4 Å long along the line, has two straight dislocations of opposite sign, joined by a ribbon of intrinsic stacking fault. Each lies 19 Å from the nearest other, and the cell was strained to cancel its mean stress, except along the line. One dislocation takes the defect.", "method": "Plane-wave PAW DFT in our DFT code, at 0 K, with no vibrations or spin–orbit coupling. Every run has a cutoff of 330 eV (the middle of its fade, and below the program's default for many elements) and Gaussian smearing of 0.01 eV. r²SCAN relaxed the structures, at its own lattice. The values in HSE06 and a dielectric-dependent r²SCAN hybrid (8.5% exact exchange, which is 1/ε∞ in r²SCAN) are single points on those. Each supercell's energy follows our DFT code's search for lower electronic states, magnetic ones included. The reference is a perfect supercell of 576 atoms with the same length along the line. Forces are under 0.02 eV/Å, at the k-point (¼, ¼, ¼). Charged cells have Kumagai and Oba's correction, with r²SCAN's static permittivity (a mean of 11.7), and the two cells are aligned by the potential at the atoms farthest from the cores. A charge counts only where our own test finds its carriers bound to the defect, and not spread through the cell or along a core. A carrier that only a hybrid's own relaxation would trap is missed.", "search": "At the core the learned potential PET-MAD made 64 relaxations, from unlike sites and from random leaps. At each charge of the main search another learned potential relaxed 44 starts. DFT relaxed 16 structures: the lowest of those and some sites picked for their strain or bonding, and at other charges its own lowest. The perfect crystal was searched likewise, with 7 in DFT.", "known_errors": "This kind of calculation missed its small check against measurements. In Si, r²SCAN binds neutral O 44% and neutral B 90% more strongly than measured, and neutral Au 53% more weakly, though measurements average over sites. A weaker check of sites, mostly against images of nitride alloys, passed with 9 of 10: in eight cases in GaN, AlN and diamond (four from one experiment) r²SCAN puts the solute on the observed side of the core, as its size alone would, and in GaN it picks the dislocation that gathers more Al, but not the one that gathers more Mg. Binding energies in other hosts, and the charge levels, are unchecked. In 15 repeats, a cell with 1.8 times the atoms changed r²SCAN's binding by 0.025 eV (3%) on average, and by up to 0.08 eV (20%) for a charged dopant in GaAs. In 5, a longer line changed it by 0.016 eV (1%) on average. In 29 random cases, two searches from different seeds, one twice as wide and neither with exchanges of atoms, gave main values within 0.05 eV in 25. For a vacancy and an interstitial in SiC they differed by 0.6 and 0.7 eV (19 and 66%). In 6 cases the energy at some charge differed by over 0.1 eV, so the other charges and the levels are less sure. On 67 bindings in 14 semiconductors, r²SCAN in VASP differed by 0.024 eV (2%) on average, and at most by 0.18 eV (43%), for Cu in InP. That leaves out five in which VASP ended in another spin state, and those in which it gave no value. In 58 tests of r²SCAN, PBEsol and RPBE on small cells, these settings gave forces within 0.5% of those at 600 eV with the default cores.", "doubts": ["Some of these results are doubtful; see the notes after them."], "charge": {"at_the_core": 0, "in_the_perfect_crystal": 1}, "binding_energy_eV": {"r²SCAN": 1.47, "HSE06": 1.46, "dielectric-dependent r²SCAN hybrid": 1.5}, "agreement": "All find attraction. They span 0.04 eV, or 3% of their mean size.", "by_charge": {"+2": {"r²SCAN at the core": "3 Si at 2.29–2.35 Å, 0.0 μB, but not stable while the clean core is neutral, so the core itself may hold these carriers", "r²SCAN in the perfect crystal": "4 Si at 2.43 Å, 0.0 μB"}, "+1": {"r²SCAN at the core": "3 Si at 2.29–2.32 Å, 1.0 μB", "r²SCAN in the perfect crystal": "4 Si at 2.44–2.47 Å, 1.0 μB", "binding_eV": {"r²SCAN": 1.26, "HSE06": 1.3}}, "0": {"r²SCAN at the core": "3 Si at 2.29–2.33 Å, 0.0 μB", "r²SCAN in the perfect crystal": "4 Si at 2.46–2.48 Å, 0.0 μB", "binding_eV": {"r²SCAN": 1.66, "HSE06": 1.81}}, "−2": {"r²SCAN at the core": "not calculated", "r²SCAN in the perfect crystal": "leaves electrons in a band"}}, "charge_levels": {"about": "Transitions between the charges that count, in eV above the perfect crystal's valence edge, so with no shallow, hydrogen-like ones. HSE06 has only the charges that r²SCAN makes stable in or near its gap, at the core or in the crystal. The core's are given only within the window in which the clean core stays neutral, as judged by the clean array's bands and by opening a bond to trap two carriers.", "r²SCAN": {"crystal's_gap": 0.77, "in_the_perfect_crystal": {"+2/+1": 0.23, "+1/0": 0.58}, "window": [0.08, 0.59], "at_the_core": {"+1/0": 0.18}, "binding_eV_with_the_Fermi_level_at_the_window's_ends": [1.11, 1.66]}, "HSE06": {"crystal's_gap": 1.15, "in_the_perfect_crystal": {"+2/+1": 0.55, "+1/0": 0.92}, "window": [0.1, 0.98], "at_the_core": {"+1/0": 0.41}, "binding_eV_with_the_Fermi_level_at_the_window's_ends": [0.85, 1.81]}}, "by_place": {"about": "r²SCAN's binding at each unlike place that it relaxed, with the charge 0 there and in the perfect crystal.", "columns": ["x from the core's middle (Å)", "y", "the clean site's volume (% over the crystal's)", "nearest atoms", "binding (eV)"], "rows": [[-1.3, -0.6, 0.0, "3 Si at 2.29–2.33 Å", 1.66], [-1.4, -0.6, 0.0, "3 Si at 2.20–2.51 Å", 1.48], [1.6, -0.6, -1.2, "3 Si at 2.19–2.50 Å", 1.48], [-2.4, 0.4, 1.1, "3 Si at 2.25–2.39 Å", 1.05], [4.7, -0.5, 0.0, "3 Si at 2.30–2.32 Å", 0.96], [-0.4, -3.7, -6.1, "4 Si at 2.28–2.77 Å", 0.55], [0.9, 3.6, 6.3, "3 Si at 2.32–2.44 Å", 0.25], [-8.3, 9.9, 0.0, "4 Si at 2.42–2.51 Å", 0.06, "between the dislocations"]]}, "structures_in_r²SCAN": {"about": "Of the main states. Atoms are given in Å from the guest, with z along the line, and at the core y normal to {111}. The crystal's nearest neighbours are 2.36 Å apart. A Löwdin charge depends on its basis, and suits only a comparison of the two places.", "clean_core": {"period_ang": 3.85, "in_7.70_ang_of_line": {"rings_of_3_4_5_or_7_atoms": {"5": 2, "7": 6}, "atoms_without_their_four_usual_neighbours": {}}, "shortest_and_longest_bonds_ang": {"Si–Si": [2.31, 2.45]}, "least_and_greatest_bond_angle_deg": [97, 134]}, "at_the_core": {"ang_from_the_core's_middle": 1.4, "side": "the extra half-plane's (compressed)", "clean_site's_Voronoi_volume_percent_over_the_crystal's": 0.0, "clean_site's_neighbours": {"Si": 4}, "electron's_potential_energy_at_the_clean_site_over_the_far_atoms'_eV": -0.08, "nearest_atoms": "3 Si at 2.29–2.33 Å", "ang_off_its_site": 0.43, "host_atoms_that_moved_over_0.3_bonds": 0, "Lowdin_charge_e": -0.1, "moment_added_to_the_cell_muB": 0.0, "atoms": ["S 0.00 0.00 0.00", "Si -0.18 -2.28 0.09", "Si -0.96 0.91 1.87", "Si -0.75 0.91 -2.01", "Si 2.57 0.09 -1.67", "Si 2.52 0.04 2.50", "Si 3.43 0.89 0.40", "Si 0.29 -0.01 3.58", "Si -3.05 0.22 -1.89", "Si 0.91 -3.05 -1.82", "Si -0.35 3.25 -1.78", "Si -3.20 0.20 1.95", "Si 0.88 -3.10 2.03", "Si -2.39 -2.97 0.10", "Si -0.40 3.25 2.01", "Si 0.46 0.03 -3.90", "Si 3.05 -2.20 -1.69"]}, "in_the_perfect_crystal": {"nearest_atoms": "4 Si at 2.44–2.47 Å", "ang_off_its_site": 0.01, "host_atoms_that_moved_over_0.3_bonds": 0, "Lowdin_charge_e": -0.08, "moment_added_to_the_cell_muB": 1.0, "guest's_Hirshfeld_moment_muB": 0.06, "charge_correction_eV": 0.07, "atoms": ["S 0.00 0.00 0.00", "Si 0.00 2.44 0.00", "Si -2.31 -0.82 0.00", "Si 1.16 -0.82 -2.01", "Si 1.16 -0.82 2.01", "Si -1.12 3.13 -1.94", "Si 2.25 3.13 0.00", "Si -1.12 3.13 1.95", "Si -2.20 -3.16 0.00", "Si -3.33 0.01 -1.94", "Si -3.33 0.01 1.95", "Si 1.11 -3.16 -1.91", "Si 3.35 0.01 -1.91", "Si -0.02 0.01 -3.86", "Si 1.11 -3.16 1.91", "Si -0.01 0.01 3.86", "Si 3.35 0.01 1.91"]}}, "notes_on_the_results": {"doubts": ["With the guest replaced by Si again, the dislocation relaxed up to 0.42 eV below the clean cell in r²SCAN. In every method such a fall is taken off the binding of each state whose core has changed in that way, which the main one's hasn't. A state that is only about halfway there is unsure by the whole fall, and a level includes any difference between its two charges' falls."]}, "run_times": ["r²SCAN relaxation of the host alone in the dipole's cell, with a search for lower electronic states, in our DFT code (576 atoms): 340 s on 32 vCPUs (AMD EPYC).", "a search of a defect's sites and shapes, with the learned potential PET-MAD, 2 runs (576 atoms): 152 to 363 s each on 16 vCPUs (AMD EPYC).", "r²SCAN relaxation of the defect in the dipole's cell, with a search for lower electronic states, in our DFT code, 16 runs (576 atoms): 27 to 110 s each on one H100.", "relaxations with a learned potential, and not DFT, 8 runs (576 atoms): 3 to 11 s each on one shared H100.", "r²SCAN relaxation of the host after the guest has left, in the dipole's cell, with a search for lower electronic states, in our DFT code (576 atoms): 712 s on 32 vCPUs (Intel Xeon).", "r²SCAN relaxation of the host after the guest has left, in the dipole's cell, with a search for lower electronic states, in our DFT code, 3 runs (576 atoms): 27 to 31 s each on one H100.", "HSE06 single point of the defect in the dipole's cell, with a search for lower electronic states, in our DFT code, 3 runs (576 atoms): 48 to 49 s each on one H100.", "HSE06 single point of the host alone in the dipole's cell, with a search for lower electronic states, in our DFT code (576 atoms): 47 s on one H200.", "r²SCAN relaxation of carriers that the clean core traps, in the dipole's cell, with a search for lower electronic states, in our DFT code, 2 runs (576 atoms): 328 to 1,663 s each on 32 vCPUs (AMD EPYC).", "dielectric-dependent r²SCAN hybrid single point of the defect in the dipole's cell, with a search for lower electronic states, in our DFT code (576 atoms): 64 s on one H100.", "dielectric-dependent r²SCAN hybrid single point of the host alone in the dipole's cell, with a search for lower electronic states, in our DFT code (576 atoms): 59 s on one H200.", "r²SCAN relaxation of the host alone in the perfect supercell, with a search for lower electronic states, in our DFT code (576 atoms): 321 s on 32 vCPUs (AMD EPYC).", "r²SCAN relaxation of the defect in the perfect supercell, with a search for lower electronic states, in our DFT code, 7 runs (576 atoms): 27 to 70 s each on one H100.", "HSE06 single point of the defect in the perfect supercell, with a search for lower electronic states, in our DFT code, 3 runs (576 atoms): 45 to 50 s each on one H100.", "HSE06 single point of the host alone in the perfect supercell, with a search for lower electronic states, in our DFT code (576 atoms): 47 s on one H100.", "dielectric-dependent r²SCAN hybrid single point of the defect in the perfect supercell, with a search for lower electronic states, in our DFT code (576 atoms): 61 s on one H100.", "dielectric-dependent r²SCAN hybrid single point of the host alone in the perfect supercell, with a search for lower electronic states, in our DFT code (576 atoms): 56 s on one H200.", "HSE06 single point of the host after the guest has left, in the dipole's cell, with a search for lower electronic states, in our DFT code (576 atoms): 45 s on one H100."]}